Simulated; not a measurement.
{"formula": "SrAg4Sb2", "space_group": "R-3m", "property": "pair of antisites", "of": {"defect": "Ag and Sb on each other's sites", "charge": 0}, "method": {"name": "r²SCAN supercell, relaxed in a fixed cell", "program": "dft", "known_error": "It wasn't checked against measurement; in our tests larger cells changed it by up to 0.52 eV, and may change it by more where the two atoms aren't neighbours or leave their sites."}, "notes": ["Two nearby atoms of unlike elements, from among Ag, Sb and Sr, were exchanged in a supercell of 56 atoms that repeats every 9.5 Å, and all atoms were relaxed in the fixed cell.", "An element's sites are numbered in the order in which the structure lists them.", "The values leave out spin–orbit coupling."], "values": {"energy_to_exchange_two_nearby_atoms_eV": 1.69}, "structure": {"cell": {"a": 4.747, "c": 25.348}, "sites": [["Sr", "3a", 0, 0, 0], ["Ag", "6c", 0, 0, 0.1431], ["Ag", "6c", 0, 0, 0.4359], ["Sb", "6c", 0, 0, 0.2548]], "relaxed_in": "r²SCAN", "starting_structure": "a measured one from the Crystallography Open Database"}, "ground_state": {"method": "r²SCAN", "program": "dft", "energy_above_hull_meV_per_atom": 14, "magnetic_order": "none"}, "notes_on_the_results": {"notes": ["The cheapest pair that stays exchanged is Ag2–Sb (2.81 Å), whose exchange takes 1.69 eV.", "The mean distance to the atoms that were nearest to each site goes from 2.87 to 3.11 Å with Sb on Ag2's site (4 Ag and 2 Sb, which end at 2.65 to 3.46 Å) and from 2.81 to 2.78 Å with Ag on Sb's site (3 Ag and 1 Sb, which end at 2.65 to 2.91 Å). Those atoms are each site's nearest before the swap, and needn't be so afterwards. The distances that shorten by 0.4 Å or more, to under 3.6 Å, are 1 Ag–Ag from 3.19 to 2.72 Å, 2 Sb–Sr from 3.78 to 3.35 Å, 1 Ag–Sb from 3.53 to 2.97 Å and 2 Ag–Ag from 3.53 to 3.09 Å. In all, 1 Sb and 1 Ag move by 0.8 to 0.9 Å.", "The swap is set against the supercell relaxed without it, which lies 0.04 eV under the undistorted crystal. A learned potential (PET-OMat) gave DFT its first guesses, and found no other low minimum by pushing the atoms around this pair, leaving aside any in which it goes back. Also relaxed: Ag1–Sr (3.63 Å) from a pushed guess, 0.21 eV higher; Ag2–Sr (3.78 Å) from a pushed guess, 0.41 eV higher; Ag1–Sb (3.19 Å), 0.58 eV higher; Ag1–Sr (3.63 Å) from its first guess, 0.60 eV higher; Ag2–Sr (3.78 Å) from its first guess, 0.63 eV higher. That comparison is only on the relaxation's coarser k-points. Ag1–Sb (2.83 Å) doesn't count, since on relaxing one of the two atoms goes back to its own site. But the exchange of Ag1–Sb (2.83 Å) then leaves another defect, with an atom of Ag 1.9 Å from the nearest Ag site. That takes only about 1.0 eV, on the relaxation's k-points and with no further check, so the crystal may disorder more easily than its swap suggests. A further pair was relaxed only with that potential, which puts Sb–Sr (3.39 Å) higher, though it can misrank them."]}, "run_times": {"this_property": ["The learned potential PET-OMat, relaxations of a supercell with an antisite pair (56 atoms, 6 defect positions): 90 s on 16 vCPUs (AMD EPYC).", "r²SCAN relaxation in a fixed cell, 8 runs (56 atoms, 16 k-points): from 58 s (8 steps) to 2.9 min (9 steps) on 16 vCPUs (AMD EPYC), summing to 12 min.", "r²SCAN single point, 16 runs (56 atoms): from 50 s (16 k-points, spin-polarised) to 3.3 min (108 k-points) on 16 vCPUs (AMD EPYC), summing to 29 min.", "r²SCAN single point, 2 runs (7 atoms): 7 s (128 k-points) and 22 s (864 k-points) on 4 vCPUs (AMD EPYC).", "Together these used 11 vCPU-hours.", "Its runs, timed or not, include those on the perfect crystal."]}}